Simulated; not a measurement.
{"formula": "La2RuPd3As4", "space_group": "P-4m2", "property": "Mössbauer parameters", "of": {"nucleus": "99Ru"}, "method": {"name": "r²SCAN", "program": "dft", "known_error": "In our tests its isomer shifts missed 11 measured ones by 0.06 mm/s on average, of a range of 1.9."}, "notes": ["The parameters are for atoms at rest. Velocities are for the γ ray of 89.4 keV. The coupling is eQVzz, for the excited level's tabulated quadrupole moment Q of +231 mb (Stone, IAEA, INDC(NDS)-0833, 2021).", "The hyperfine field rests on the calculated magnetic order, leaves out its orbital and dipolar parts, which can be as large, and isn't given as a value. In our tests on two oxides, with parallel spins, it was 0.9 and 2.9 times the measured one.", "The isomer shift is against Ru metal, from the density at the nucleus by a straight line that is fitted to the measured shifts of 11 sites. Four of those are complex ions, which we calculated in salts of our own choice. We haven't compared this nucleus's calculated couplings with measured ones.", "The gradients are those of the magnetic state, whose order, uneven filling of the orbitals or slight distortion can give a site a gradient or an asymmetry that the structure's symmetry forbids.", "The gradient at Ru depends on how its open d shell is filled, which spin–orbit coupling, left out here, can change. In our tests on four salts of Fe with nearly degenerate d orbitals, the splittings were mostly 1.6 to 3 times too large.", "The remaining notes are on the crystal's structure and ground state.", "r²SCAN can give a metal moments that are too large, or that the real one lacks, and can choose the wrong order."], "caution": "The crystal's structure or ground state is in some doubt; see the notes after the results.", "values": {"sites": {"Ru": {"isomer_shift_mm_per_s": -0.64, "quadrupole_coupling_mm_per_s": -0.51, "Vzz_1e21_V_per_m2": -6.52, "asymmetry": 0, "Vzz_axis": "along c", "contact_hyperfine_field_T": null}}}, "structure": {"cell": {"a": 4.389, "c": 10.065}, "sites": [["La", "2g", 0, 0.5, 0.2522], ["Ru", "1a", 0, 0, 0], ["Pd", "1b", 0.5, 0.5, 0], ["Pd", "2g", 0, 0.5, 0.6231], ["As", "1c", 0.5, 0.5, 0.5], ["As", "1d", 0, 0, 0.5], ["As", "2g", 0, 0.5, 0.8709]], "relaxed_in": "r²SCAN", "starting_structure": "a calculated one from the Alexandria database"}, "ground_state": {"method": "r²SCAN", "program": "dft", "energy_above_hull_meV_per_atom": 88, "magnetic_order": "antiferromagnetic"}, "notes_on_the_results": {"notes": ["At Ru the calculation gives a contact hyperfine field of size 20.5 T.", "By Löwdin's projections, Ru's d orbitals hold 7.44 electrons, and dxy + dx²−y² − (dxz + dyz)/2 − dz² is −0.17, with z along the axis of Vzz. These counts move charge from anions to cations, so they compare only between sites with like neighbours, and to about 0.03 electron. A positive imbalance makes Vzz more positive, but uneven p orbitals, which aren't counted, often outweigh it.", "The remaining notes are on the crystal's structure and ground state.", "The ground state leaves out spin–orbit coupling, which is strong on Ru, and can change or remove the moments, and with them the order and any gap."]}, "run_times": {"this_property": ["r²SCAN single point with electric field gradients, 2 runs (20 atoms, spin-polarised): 90 s (256 k-points) and 94 s (500 k-points) on 16 vCPUs.", "r²SCAN single point (20 atoms, 256 k-points, spin-polarised): 59 s on 16 vCPUs (AMD EPYC).", "Together these used 65 vCPU-minutes."]}}